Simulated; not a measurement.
{"formula": "HfTi3", "space_group": "P6_3/mmc", "property": "orbital make-up of the electronic states", "method": {"name": "r²SCAN, with Löwdin's projections of the states", "program": "our DFT code", "known_error": "In our tests on 61 crystals, our DFT code and VASP agreed within 0.05 eV on a centre and 1 point on a share nine times in ten, but another choice of orbitals often changes a share by 10 to 60% of itself, and typically moves a centre by 0.1 eV, or by 0.3 for an early metal's d and 0.7 for a metal's p."}, "notes": ["Our DFT code projects the states on free atoms' orbitals, made orthogonal by Löwdin's method, and our own script averages over energy, so counts and shares are approximate.", "A shell's centre is the mean energy of the middle 80% of its filled states, over all its element's atoms, and its marks are the means around their 10% and 90% points. Its count includes its share of the bonds, so a formally empty shell has one too.", "Energies are from the Fermi level, and states are counted down to −17 eV. A shell may have gaps between its marks, so its centre is a mean and needn't be a level. Weight in a distant band can pull a mark far out, and the centre too.", "Densities of states are of both spins, and are converged to about 5%, except beside narrow peaks and in dips. Those at the Fermi level are averaged over about 0.1 eV, so beside a steep edge they take in its tail.", "The rest of the states lies in shells that aren't named, such as most elements' outer s, or in no orbital, as between the atoms. Most metals' empty p shells aren't projected on, so their neighbours' counts and shares take in part of that weight.", "These states are calculated without spin–orbit coupling, which would split Hf 5d."], "values": {"filled_shells": {"Hf 5d": {"electrons_per_atom": 3.3, "centre_eV": -1.72, "lower_mark_eV": -3.1, "upper_mark_eV": -0.6}, "Ti 3d": {"electrons_per_atom": 2.9, "centre_eV": -1.41, "lower_mark_eV": -2.8, "upper_mark_eV": -0.4}}, "states_at_the_fermi_level_per_eV_per_atom": 0.88, "mean_states_per_eV_per_atom_in_ranges_from_the_fermi_level": {"−1.5 to 0 eV": 1.17, "−0.3 to 0 eV": 0.74, "0 to 0.3 eV": 1.29, "0 to 1.5 eV": 1.85}, "shares_at_the_fermi_level_percent": {"Ti 3d": 77, "Hf 5d": 13, "the rest": 10}, "states_at_the_fermi_level_per_eV_per_atom_of_its_element": {"Hf 5d": 0.44, "Ti 3d": 0.9}}, "structure": {"cell": {"a": 6.027, "c": 4.727}, "sites": [["Hf", "2c", "1/3", "2/3", 0.25], ["Ti", "6h", 0.8386, 0.6772, 0.25]], "relaxed_in": "r²SCAN", "starting_structure": "a calculated one from the Materials Project"}, "ground_state": {"method": "r²SCAN", "program": "our DFT code", "energy_above_hull_meV_per_atom": 44, "magnetic_order": "none"}, "notes_on_the_results": {"notes": ["Within 1.5 eV of the Fermi level the density of states, per eV and atom and averaged over about 0.1 eV, is highest (2.31) at +1.25 eV. Within 1.5 eV of the Fermi level it is lowest (0.66) at −0.40 eV."]}, "run_times": {"this_property": ["Our DFT code, r²SCAN single point with density of states (8 atoms, 392 k-points, 2,366-point k-mesh for the density of states): 33 s on 4 vCPUs (AMD EPYC)."]}}